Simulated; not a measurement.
{"film": "amorphous In–Ga oxide (In:Ga = 1:5)", "defect": "one added Cl", "series": "Added Cl atoms in amorphous In–Ga oxide (In:Ga = 1:5), from site to site", "method": "Plane-wave PAW DFT in our DFT code, at the one k-point (¼, ¼, ¼) and at the film's own fixed lattice. r²SCAN found the structures, with the middle of a smooth cutoff at 330 eV in the searches and then at 540 eV. HSE06, DD-PBE0 and HISS are single points at those structures, at 510 eV. DD-PBE0 has 1/ε∞ = 0.298 of exact exchange, by the film's calculated ε∞, and HISS is a double range-separated hybrid. An even number of electrons was relaxed without spin, and then tested for a lower magnetic state in r²SCAN, but not in the hybrids. \"HSE06, relaxed\" is no single point, but has each structure converged again in HSE06. At each charge DFT relaxed starting structures about the site. Where a first round of those gave a form of the wanted sort, with an even number of electrons, a learned potential proposed more. The lowest form of that sort was taken, which needn't be the lowest in the cell. Where hops were searched, it then settled, step by step, into any lower minimum that it reaches with its charge kept, either over less than 0.2 eV or, if that minimum is no hop away, by a way no higher than its lowest hop. The film wasn't annealed about it. Only the ion Cl⁻ was searched, between the film's atoms or in the place of an O that it pushes out. The first starts lay within about 3.5 Å of the chosen O, and were followed wherever they relaxed to. A formation energy has the Fermi level at the same method's conduction edge, counts Cl from ½Cl₂ at rest, and has Kumagai and Oba's correction for a charge's images. The edges are from a 2×2×2 mesh through Γ. Electrons that spread over more than a quarter of the atoms are the band's, and give no value. Atoms' charges and spins, lengths and harmonic wavenumbers are r²SCAN's, the last with all but the defect's own atoms held. A free energy adds the ideal gases, those atoms' modes and an O₂'s spin states, less the chosen O's three modes for each O of the film that those atoms include or replace, and no other change in the film's vibrations or edges. To see whether the glass itself had relaxed, each of r²SCAN's forms was undone and relaxed, which can miss a gain. A form one hop away wasn't, and may include one. It's the end of a hop that was recorded, and others may end lower. In, Ga and Zn count as bonded to O, F or N within 2.65, 2.35 and 2.5 Å, and to Cl within 0.35 more. Two anions are bonded within 2.1 Å, or 2.3 with Cl. A metal's count of O leaves out an added O₂. Its bond to O is broken or made if it passes that length by 0.15 Å on both sides. Coordinates are in Å from the middle of the defect's anions, or from the O that has most of a lone hole, as are a form's distances to the chosen site and to other forms. The film's change leaves out any atom that is added or taken out, with its bonds.", "film's_making": "The film is modelled by 8 cubic, periodic and stoichiometric cells of 180 atoms, with no surface and no hydrogen of their own. A learned potential cooled each from a melt, at 10 K/ps from 1,900 to 700 K, at no pressure. r²SCAN relaxed the cells to zero pressure, though a cube keeps a shear stress of about 1 GPa, and aged them: it put a vacancy (neutral, and +2) or a proton at each O, or a hydride beside each metal atom, relaxed, undid that and relaxed again, and kept any form that was over 0.04 eV lower with no O–O or metal–metal bond. A wider search can still find lower ones. A sputtered or ALD film isn't made so, and its structure may differ.", "known_errors": "At 30 sites of ten such defects in three compositions, r²SCAN's search was repeated with up to twice the starts and other random shakes. Of their 55 forms, 51 kept their energy within 0.05 eV. The other four differed by 0.3 to 0.5 eV (20 to 35% of r²SCAN's mean gap), two each way, so a search can miss a lower form. In cells four times as large, relaxed again in r²SCAN at the lower cutoff and with no new search, 55 formation energies moved by 0.13 eV, and 39 levels by 0.12 (root mean squares; both about 9% of that gap). Those of charged added O, of two holes and of two trapped electrons moved by up to 0.5. At the same structures, 16 r²SCAN levels differed in VASP by 0.04 eV, and 47 formation energies by 0.08 (root mean squares; 3 and 6% of that gap).", "lab_check": "No energy or level of this defect in an amorphous film was compared with a measurement, so those and their trends with composition are unchecked. In crystals, the enthalpies of making ZnCl₂, GaCl₃ and InCl₃ from their metals' oxides and Cl₂, with O₂ given off, were compared with measured ones, at 298 K and with r²SCAN's harmonic modes. HSE06's were 0.06 eV off for each Cl (a root mean square; 25% of these small enthalpies), within our bar of 0.2 eV, r²SCAN's 28%, DD-PBE0's 24% and HISS's 9%. HSE06's changes between metals were off by 12% of the measured changes, within our bar of 50%. None has dispersion, which would lower these open crystals, so errors may cancel there. HSE06's gap of amorphous InGaZnO₄ is 21% under measured ones, and DD-PBE0's and HISS's are 8 to 9% over.", "cell": {"atoms": "In12 Ga60 O108", "side_Å": 12.98, "film's_density_g/cm³": 5.5}, "site": "cell 2, site 98, an O that was chosen at random, apart from its cell's others", "cell's_gap_eV": {"r²SCAN": 2.07, "HSE06": 3.18, "DD-PBE0": 4.38, "HISS": 4.22, "HSE06, relaxed": 3.21}, "calculated_static_permittivity_in_the_correction": 11.8, "charges": [{"charge": "−1", "starting_structures": "45", "it_is": "a chloride ion", "its_anions": [{"atom": "Cl", "its_metals_(and_how_many_O_each_has)": "In at 2.57 Å (5 O), In at 2.94 Å (6 O)", "Bader_charge_e": -0.68}], "from_the_chosen_site_Å": 3.35, "film's_change": {"furthest_move": "O by 2.11 Å", "move_over_0.5_Å": "8 O and 2 Ga", "bonds_broken": "1 In–O and 5 Ga–O", "bonds_made": "6 Ga–O"}, "atoms_within_3.5_Å_xyz": "Cl 0.00 0.00 0.00; In 0.94 -1.98 -1.35; Ga 2.54 1.10 -0.33; Ga 0.53 1.52 2.30; Ga 1.84 -1.33 1.78; O -1.79 -0.05 -2.30; O -0.97 -2.71 -0.45; In -2.59 -1.15 -0.77; O 0.80 -0.21 2.86; O 2.29 -0.25 -1.90; O 1.95 1.98 1.22; O 2.96 -0.46 0.64; O -0.95 2.41 1.70; O -2.96 1.04 -0.26; O 1.38 -2.87 0.80; O 1.74 2.33 -1.58", "its_own_atoms'_wavenumbers_cm⁻¹": [242, 214, 150], "formation_energy_eV": {"r²SCAN": -1.16, "HSE06": -1.09, "DD-PBE0": -1.71, "HISS": -1.79, "HSE06, relaxed": -1.13}, "of_which_the_images'_correction_in_r²SCAN_eV": 0.14, "to_add_for_a_free_energy_eV": {"against": "1 bar of Cl₂"}}], "notes": ["At charge −1, this is the form into which it settled while its hops were searched, 0.59 eV under the first search's lowest in r²SCAN.", "At charge −1, the film doesn't go back once the defect is undone, but in r²SCAN stays 0.23 eV over where it began."], "note_on_the_runs": "A run of rough relaxations has up to four, with the time of all and the steps of the longest.", "run_times": ["rough r²SCAN relaxations of a search, in our DFT code, 17 runs (180 to 181 atoms): 112 to 2,901 s each on 4 vCPUs (AMD EPYC, AMD EPYC 9755, Intel Xeon).", "relaxations with a learned potential, and not DFT (181 atoms): 7 s on one shared H100.", "r²SCAN relaxation and single point, in our DFT code, 4 runs (180 to 181 atoms): 215 to 753 s each on 8 vCPUs (AMD EPYC, AMD EPYC 9755, Intel Xeon).", "single points in HSE06, DD-PBE0, HISS, with the search for lower states, in our DFT code, 3 runs (180 to 181 atoms): 42 to 66 s each on one H100.", "HSE06 relaxation and single point, in our DFT code, 3 runs (180 to 181 atoms): 23 to 32 s each on one H100.", "r²SCAN force constants by finite differences, in our DFT code, 3 runs (180 to 181 atoms): 313 to 570 s each on 8 vCPUs (AMD EPYC 9755, Intel Xeon).", "the molecule Cl₂ in each method, with its modes, in our DFT code (2 atoms): 158 s on 8 vCPUs (AMD EPYC).", "single points in r²SCAN, HSE06, DD-PBE0, HISS, with the search for lower states, in our DFT code (180 atoms): 142 s on one H100.", "single points in HSE06, with the search for lower states, in our DFT code (180 atoms): 39 s on one H100."]}